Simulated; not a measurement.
{"formula": "Na4BeP2", "space_group": "R-3m", "property": "relaxed structure and formation energy", "method": {"name": "r²SCAN", "program": "our DFT code", "known_error": "On compounds other than oxides and halides in our tests, it missed measured formation enthalpies by 0.06 eV per atom and volumes by 1.6% on average. Its competing phases and elements may have used any of our builds. Put on one zero, their energies agreed within 0.13 meV per atom in nine of ten, but about one magnetic run in fifty ended in another state."}, "notes": ["A learned potential took the relaxation's first steps, and DFT finished it. No distortion of lower symmetry was looked for, except any that an order of spins or orbitals brings, so the crystal may be unstable against one.", "The hull is built from a list of measured and predicted phases of these elements, in the same method. Most of those were relaxed by a learned potential and then loosely by DFT, which in a few left the potential's cell as it was.", "A label such as Na1 counts that element's sites, in the structure's order.", "The formation energy is relative to bcc Na, hcp Be and black P (measured enthalpies usually start from red P or else from white P, which lies higher).", "Our list of phases has no other structure of this formula, so none was compared.", "The gap in r²SCAN is typically 20 to 30% too narrow, by our tests."], "structure": {"cell": {"a": 4.922, "c": 23.305}, "sites": [["Na", "6c", 0, 0, 0.2087], ["Na", "6c", 0, 0, 0.3879], ["Be", "3a", 0, 0, 0], ["P", "6c", 0, 0, 0.0848]], "relaxed_in": "r²SCAN", "before_relaxation": {"source": "a calculated one, made by putting other elements into a structure from the Materials Project or the Crystallography Open Database and relaxing it with the learned potential PET-OMat", "space_group": "R-3m", "cell": {"a": 4.967, "c": 23.388}, "sites": [["Na", "6c", 0, 0, 0.2093], ["Na", "6c", 0, 0, 0.3873], ["Be", "3a", 0, 0, 0], ["P", "6c", 0, 0, 0.0849]]}}, "values": {"formation_energy_eV_per_atom": -0.511, "energy_above_hull_meV_per_atom": 9, "cohesive_energy_eV_per_atom": 2.64, "band_gap_eV": 1.49, "gap_is_direct": false, "least_direct_gap_eV": 1.61, "density_g_per_cm3": 1.66, "volume_Å3_per_atom": 23.28, "magnetic_order": "none", "dimensions_of_bonding": 3, "is_polar": false, "nearest_neighbours_Å": {"Be–P": 1.98, "Na–P": 2.89}, "neighbours": {"Na1": "4 P (1 at 2.89 and 3 at 2.99 Å) [NaP₄ tetrahedron]", "Na2": "3 P at 2.93 Å [NaP₃, with angles of 114°]", "Be": "2 P at 1.98 Å (180° apart)", "P": "1 Be at 1.98 Å and 7 Na (1 at 2.89, 3 at 2.93 and 3 at 2.99 Å) [PBeNa₇ cube]"}, "shortest_distances_of_other_pairs_Å": {"Na–Be": 3.11, "Na–Na": 3.28}, "lowest_mixture_of_other_formulas": [{"formula": "Na3P", "space_group": "P6_3/mmc", "share_of_atoms": 0.571, "formation_energy_eV_per_atom": -0.469, "structure_is_from": "the Materials Project"}, {"formula": "NaBeP", "space_group": "P6_3/mmc", "share_of_atoms": 0.429, "formation_energy_eV_per_atom": -0.588, "structure_is_by_analogy": true}], "energy_above_that_mixture_meV_per_atom": 9}, "repeats": [{"of": "relaxation and ground state", "report": ["VASP relaxed Na₄BeP₂ again in r²SCAN, from our DFT code's structure but with its own starting spins, with VASP's own PAW files and energies of the elements. Our DFT code's values are in brackets.", "It has space group R-3m, with a = 4.914 Å (4.922 Å), c = 23.245 Å (23.305 Å), and no atom shifted by more than 0.006 Å within the cell.", "Formation energy: −0.519 eV per atom (−0.511).", "Volume: 23.15 Å³ per atom (23.28).", "Gap: 1.52 eV (1.49)."], "run_times": {"this_calculation": ["The learned potential PET-OMat, finite-difference Hessian to precondition DFT's relaxation (7 atoms): 8 s on 4 vCPUs (AMD EPYC)."]}}], "notes_on_the_results": {"notes": ["Through its 4 P, Na1 shares edges with 6 Na, and corners with 12 Na (Na–P–Na 104 to 176°). Through its 3 P, Na2 shares edges with 3 Na, and corners with 12 Na (Na–P–Na 104 to 176°). That count leaves out Be.", "The relaxed crystal is itself among the listed phases, one built by analogy with a form of K₄BeP₂.", "No moments survive from a start with parallel spins.", "The band gap is indirect, from the zone-boundary point k = (0, 0, 1.5) to Γ. The least direct gap lies at Γ. Here k is in the reciprocal axes of the conventional cell."]}, "run_times": {"relaxation_and_ground_state": ["Our DFT code, r²SCAN single point, 2 runs (7 atoms): 7 s (64 k-points, spin-polarised) and 8 s (256 k-points) on 4 vCPUs (Intel Xeon).", "Our DFT code, r²SCAN relaxation (7 atoms, 64 k-points, 5 steps): 13 s on 4 vCPUs (Intel Xeon).", "Our DFT code, r²SCAN single point with band energies, 2 runs (7 atoms, 64 k-points): 4 s (bands at 14 k-points) and 8 s (bands at 56 k-points) on 4 vCPUs (Intel Xeon).", "Together these used 2.7 vCPU-minutes."]}}